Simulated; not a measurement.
{"formula": "GaP", "space_group": "F-43m", "property": "a dopant's or impurity's charge states, levels and formation energy", "of": {"defect": "Ge on Ga's site"}, "series": ["Guests on Ga's site in GaP (F-43m)", "Ge on Ga's site in different crystals"], "results": {"r²SCAN": {"method": {"name": "r²SCAN supercell at one k-point, searched from several starting structures in PBEsol, corrected for its size, and set against HSE06's band edges, with the energies of the states that are stable or nearly so from a larger supercell of 128 atoms", "program": "VASP 6.6.1 for the supercells and the alignment of the band edges, and our DFT code for the host's permittivities, gap in HSE06 and competing phases, with our own scripts for the search, the relaxations and the size correction", "known_error": "As it's run here, 16 levels of single donors were 0.12 eV from measured ones on average, or 39% of their mean depth. It gave no value for 4 more, which may be the harder ones. The tests of the method as it's run here weren't blind: the calculation, and our rules for which values count, were refined after results on those cases had been seen, though nothing was fitted to them. With earlier builds and no larger supercell, a blind test missed our pass mark on 20 donors, whose depths were 0.15 eV from measured ones on average (75% of the mean depth). Formation energies were checked only for 8 interstitial 3d metals in Si, and were 0.43 eV (16%) from measured ones on average, and mostly too low.", "formation_energies": "They are VASP's, all lowered by 0.01 eV, which is our DFT code's difference from it on single points at a charge of +1, each with its own elements. That is because VASP's PAW files here are lighter."}, "values": {"host_band_gap_in_HSE06_eV": 2.26, "stable_charges": [1, 0], "further_charges_may_be_stable": true, "transition_levels": [{"charges": "+1/0", "above_valence_band_eV": null, "below_conduction_band_eV": null}], "formation_energy_with_fermi_level_at_valence_band_top_eV": {"+1": -0.79, "0": null, "-1": 3.31}, "formation_energy_with_fermi_level_in_mid_gap_eV": 0.34, "growth_for_these_energies": {"favours_the_defect": "most", "chemical_potentials_from_elements_at_0_K_eV": {"Ge": -0.05, "Ga": -1.05}, "in_equilibrium_with": ["solid GeP from the Materials Project"]}, "unpaired_electrons": {"+1": 0, "0": 1}}, "bader_charges": {"method": "Bader's partition of r²SCAN's density in our DFT code, on VASP's structures and spins, in units of e. They are usually much smaller than formal charges.", "by_the_cell's_charge": {"+1": {"guest": 0.78, "atom_that_it_replaces": 0.92, "nearest_neighbours": [{"element": "P", "count": 4, "mean_charge": -0.81, "in_the_perfect_crystal": -0.92}]}}}, "second_code": {"method": "Our DFT code repeated the stable states in r²SCAN as single points on VASP's structures and spins, with its own PAW files and its own energies of the elements. It then searched each for a lower electronic state, with the spin free and the atoms held. The structures, the band edges, any change in a larger supercell and any hydrogen-like estimate are taken from the first calculation, so those aren't checked. For a localised carrier only the closed shell at its structure was repeated, since its energy is taken from that.", "formation_energy_from_the_elements_in_mid_gap": {"VASP_eV": 1.35, "dft_eV": 1.34, "difference_as_percent": -0.4}, "search_by_charge": {"+1": "It found no state more than 0.05 eV lower."}}}, "HSE06": {"method": {"name": "HSE06 supercell at one k-point, with the atoms relaxed from where r²SCAN left them after a search in PBEsol, and corrected for its size, with r²SCAN's changes of energy in a larger supercell of 128 atoms", "program": "Our DFT code, after the semilocal runs in VASP 6.6.1, with our own scripts for the search, the relaxations and the size correction", "known_error": "As it's run here, 19 levels of single donors were 0.10 eV from measured ones on average, or 32% of their mean depth. It gave no value for 1 more, which may be the harder ones. The tests of the method as it's run here weren't blind: the calculation, and our rules for which values count, were refined after results on those cases had been seen, though nothing was fitted to them. With an earlier build of VASP, no larger supercell and the atoms held, a blind test missed our pass mark on 20 donors, whose depths were 0.13 eV from measured ones on average (59% of the mean depth)."}, "values": {"host_band_gap_eV": 2.26, "stable_charges": [1, 0, -1], "further_charges_may_be_stable": true, "transition_levels": [{"charges": "+1/0", "above_valence_band_eV": 1.99, "below_conduction_band_eV": 0.27}, {"charges": "0/-1", "above_valence_band_eV": 2.22, "below_conduction_band_eV": 0.04}]}}, "DD-RSH-CAM": {"method": {"name": "DD-RSH-CAM supercell at one k-point, with the atoms relaxed from where r²SCAN left them after a search in PBEsol, and corrected for its size, with r²SCAN's changes of energy in a larger supercell of 128 atoms", "program": "Our DFT code, after the semilocal runs in VASP 6.6.1, with our own scripts for the search, the relaxations and the size correction", "known_error": "As it's run here, 20 levels of single donors were 0.15 eV from measured ones on average, or 50% of their mean depth, and mostly too deep. The tests of the method as it's run here weren't blind: the calculation, and our rules for which values count, were refined after results on those cases had been seen, though nothing was fitted to them. With an earlier build of VASP, no larger supercell and the atoms held, a blind test missed our pass mark on 17 donors, whose depths were 0.19 eV from measured ones on average (79% of the mean depth)."}, "values": {"host_band_gap_eV": 2.31, "stable_charges": [1, 0, -1], "further_charges_may_be_stable": true, "transition_levels": [{"charges": "+1/0", "above_valence_band_eV": 2.06, "below_conduction_band_eV": 0.25}, {"charges": "0/-1", "above_valence_band_eV": 2.26, "below_conduction_band_eV": 0.05}], "capture_of_a_carrier": {"charge_before": 0, "captures": "hole", "zero_phonon_line_eV": 2.06, "relaxation_energy_eV": 0.27, "mean_phonon_energy_meV": 38, "huang_rhys_factor": 7.3, "classical_barrier_to_nonradiative_capture_eV": 2.9, "emission_peak_if_radiative_eV": 1.78, "emission_width_at_300_K_eV": 0.3}}}}, "formation_energy_from_the_elements_in_mid_gap": {"about": "The guest comes from its element at 0 K, and any atom that it replaces returns to its own, so no compound limits their chemical potentials. The Fermi level is in the middle of HSE06's gap, and each method has its own lowest charge there. The elements have r²SCAN's structures and magnetic orders in each method, but for weak moments and moves worth under 0.05 eV, and any change that r²SCAN found in a larger supercell is added in each. Unless it's noted otherwise, the r²SCAN and rev-vdW-DF2 values are VASP's, shifted by our DFT code's difference from it on single points in r²SCAN. The HSE06 value comes from the same code and supercells as its levels, with no dispersion forces. The rev-vdW-DF2 value comes from single points in VASP on r²SCAN's structures and spins, at each charge within 0.5 eV of the lowest in r²SCAN. HSE06's and rev-vdW-DF2's formation energies haven't been checked against measurements.", "r²SCAN": {"program": "VASP, shifted towards our DFT code", "charge": 1, "energy_eV": 1.34}, "HSE06": {"program": "our DFT code", "charge": 1, "energy_eV": 1.28, "by_charge_with_fermi_level_at_valence_band_top_eV": {"+1": 0.15, "0": 2.15, "−1": 4.36}}, "rev-vdW-DF2": {"program": "VASP, shifted towards our DFT code", "charge": 1, "energy_eV": 1.21}, "agreement": {"on_the_sign": "they agree", "spread_eV": 0.13, "spread_as_percent_of_the_mean_size": 10}}, "explaining_quantities": {"about": "These are for the first supercell, and the charges that came out stable, except those whose energy is only an estimate. Each functional relaxes from the last one's structure, and stops once it's predicted to gain under 8 meV more (16 in r²SCAN, after its first step), so distances may be a few hundredths of an Å off its own minimum, or still the last one's. One k-point can split bonds that should be equal, by as much as 6% for a soft centre in a narrow gap, and so a splitting of that size doesn't show a real distortion. A guest's move off its site may be false too. Orbitals are Kohn–Sham ones at the supercell's one k-point, which misses the band edges, and count from that functional's own valence-band top with no correction for the cell's charge, so they aren't transition levels. The nearest atoms needn't all be bonded.", "host_band_edges_on_r²SCAN's_structure_with_the_mean_potentials_aligned": {"r²SCAN": {"valence_band_top_eV": 0.0, "conduction_band_bottom_eV": 1.85}, "HSE06": {"valence_band_top_eV": -0.25, "conduction_band_bottom_eV": 2.01}}, "host_static_permittivity_in_r²SCAN_principal_values": [11.4, 11.4, 11.4], "r²SCAN": {"moments_and_shares": "within VASP's atomic spheres", "nearest_atoms_of_the_replaced_atom_Å": {"P": [2.36, 2.36, 2.36, 2.36]}, "by_charge": {"+1": {"no_atom_moved_in_this_functional": true, "nearest_atoms_Å": {"P": [2.36, 2.36, 2.36, 2.36]}, "guest_off_its_site_Å": 0.01, "largest_move_of_a_host_atom_Å": 0.03, "the_cell's_moment_μB": 0, "highest_filled_orbital": {"eV": -0.17, "percent_on_the_guest": 0}, "lowest_empty_orbital": {"eV": 1.86, "percent_on_the_guest": 28}}, "0": {"is_settled": false, "nearest_atoms_Å": {"P": [2.4, 2.41, 2.42, 2.42]}, "guest_off_its_site_Å": 0.09, "largest_move_of_a_host_atom_Å": 0.12, "percent_of_the_trapped_carrier_on_the_guest": 30}}}, "HSE06": {"moments_and_shares": "Hirshfeld's and Voronoi's, in our DFT code", "nearest_atoms_of_the_replaced_atom_Å": {"P": [2.36, 2.36, 2.36, 2.36]}, "by_charge": {"+1": {"no_atom_moved_in_this_functional": true, "nearest_atoms_Å": {"P": [2.36, 2.36, 2.36, 2.36]}, "guest_off_its_site_Å": 0.01, "largest_move_of_a_host_atom_Å": 0.03, "the_cell's_moment_μB": 0, "highest_filled_orbital": {"eV": -0.24, "percent_on_the_guest": 0}, "lowest_empty_orbital": {"eV": 2.37, "percent_on_the_guest": 14}}, "0": {"no_atom_moved_in_this_functional": true, "nearest_atoms_Å": {"P": [2.39, 2.4, 2.4, 2.4]}, "guest_off_its_site_Å": 0.09, "largest_move_of_a_host_atom_Å": 0.1, "the_cell's_moment_μB": 1, "moment_on_the_guest_μB": 0.18, "highest_filled_orbital": {"eV": 1.76, "percent_on_the_guest": 18}, "lowest_empty_orbital": {"eV": 2.5, "percent_on_the_guest": 13}}, "-1": {"nearest_atoms_Å": {"P": [2.42, 2.44, 2.45, 2.56]}, "guest_off_its_site_Å": 0.53, "largest_move_of_a_host_atom_Å": 0.32, "the_cell's_moment_μB": 0, "highest_filled_orbital": {"eV": 1.54, "percent_on_the_guest": 20}, "lowest_empty_orbital": {"eV": 2.72, "percent_on_the_guest": 2}}}}, "DD-RSH-CAM": {"moments_and_shares": "Hirshfeld's and Voronoi's, in our DFT code", "nearest_atoms_of_the_replaced_atom_Å": {"P": [2.36, 2.36, 2.36, 2.36]}, "by_charge": {"+1": {"nearest_atoms_Å": {"P": [2.34, 2.34, 2.35, 2.35]}, "guest_off_its_site_Å": 0.01, "largest_move_of_a_host_atom_Å": 0.03, "the_cell's_moment_μB": 0, "highest_filled_orbital": {"eV": -0.23, "percent_on_the_guest": 0}, "lowest_empty_orbital": {"eV": 2.48, "percent_on_the_guest": 13}}, "0": {"nearest_atoms_Å": {"P": [2.38, 2.39, 2.39, 2.39]}, "guest_off_its_site_Å": 0.11, "largest_move_of_a_host_atom_Å": 0.11, "the_cell's_moment_μB": 1, "moment_on_the_guest_μB": 0.18, "highest_filled_orbital": {"eV": 1.74, "percent_on_the_guest": 17}, "lowest_empty_orbital": {"eV": 2.57, "percent_on_the_guest": 12}}, "-1": {"nearest_atoms_Å": {"P": [2.41, 2.43, 2.43, 2.56]}, "guest_off_its_site_Å": 0.55, "largest_move_of_a_host_atom_Å": 0.35, "the_cell's_moment_μB": 0, "highest_filled_orbital": {"eV": 1.55, "percent_on_the_guest": 20}, "lowest_empty_orbital": {"eV": 2.78, "percent_on_the_guest": 3}}}}}, "structure": {"host": {"relaxed_in": "r²SCAN", "relaxed_by": "our DFT code", "cell": {"a": 5.452}, "sites": [["Ga", "4a", 0, 0, 0], ["P", "4c", 0.25, 0.25, 0.25]], "starting_structure": "a measured one from the Crystallography Open Database"}, "defect_in_r²SCAN": {"supercell_vectors_Å": [[-8.178, 0.0, 8.178], [0.0, 8.178, 8.178], [-8.178, 8.178, 0.0]], "the_16_nearest_atoms_from_the_guest_by_charge_Å": {"+1": [["P", -1.36, 1.35, -1.37], ["P", 1.37, 1.35, 1.37], ["P", 1.36, -1.37, -1.35], ["P", -1.36, -1.37, 1.36], ["Ga", 2.73, 0.02, -2.73], ["Ga", -2.73, 0.02, 2.74], ["Ga", 2.74, 2.73, -0.02], ["Ga", -0.02, 2.73, 2.74], ["Ga", -2.74, 2.73, 0.02], ["Ga", 0.02, 2.73, -2.74], ["Ga", -0.03, -2.74, -2.74], ["Ga", -2.73, -2.74, -0.03], ["Ga", 2.74, -2.74, 0.03], ["Ga", 2.74, -0.04, 2.74], ["Ga", -2.74, -0.03, -2.74], ["Ga", 0.03, -2.74, 2.74]], "0, not settled": [["P", 1.35, 1.46, 1.34], ["P", -1.37, 1.43, -1.37], ["P", 1.42, -1.29, -1.48], ["P", -1.48, -1.29, 1.42], ["Ga", -0.04, -2.64, 2.72], ["Ga", 2.72, -2.64, -0.05], ["Ga", -0.01, -2.64, -2.77], ["Ga", 2.71, 0.08, 2.71], ["Ga", -2.77, -2.64, -0.01], ["Ga", -2.75, 0.07, -2.74], ["Ga", -0.04, 2.81, 2.7], ["Ga", 2.7, 2.81, -0.04], ["Ga", -2.79, 0.09, 2.73], ["Ga", 2.74, 0.09, -2.79], ["Ga", -2.74, 2.8, -0.01], ["Ga", 0.0, 2.8, -2.74]]}}}, "notes": {"on all the methods": ["Charges from +1 to −1 were calculated, in a supercell of 54 atoms whose images lie 11.6 Å apart. There, at one mean-value k-point, away from Γ, VASP relaxed 33 defect structures with PBEsol, and then, with r²SCAN, the best at each charge that the defect held. A relaxation stops, often at its first step in the second functional, once it is predicted to gain under 4 meV more in the first or 8 meV in the second (16 after its first step), and that gain is counted. One that runs out of steps may have up to 50 meV left. The size correction (after Kumagai and Oba) uses a static permittivity of 11.4. Of the structures in PBEsol, 20 began from random distortions, at charges of +1, 0 and −1. Where PBEsol left other forms near the best there, the lowest few were relaxed in r²SCAN too. Last, three in PBEsol began from the best structure of a nearby charge. That stage found no clearly lower state that is counted.", "Only the nearest neighbours are listed, so longer bonds may be left out.", "Every value leaves out spin–orbit coupling, which in r²SCAN narrows the host's gap by 0.03 eV (1%).", "The host was relaxed with its symmetry kept. On a coarser k-mesh that both codes took, VASP's gap with the supercell's PAW files differs from our DFT code's in HSE06 by +0.000 eV (+0.0%), and in DD-RSH-CAM by +0.011 eV (+0.5%).", "DD-RSH-CAM's share of exact exchange comes from the electronic permittivity in r²SCAN, and wasn't made self-consistent. Fitted to the screening in the random-phase approximation on r²SCAN's bands, its inverse range is 1.25 Å⁻¹.", "The search can still miss a lower structure. In 91 settled defects of a random sample, twelve further random starting structures at each charge that they held lowered the least energy at some Fermi level by over 0.1 eV in 11, in r²SCAN's first supercell. The median of those falls was 0.4 eV (17% of the gap), and the largest 1.9 eV. Counting unstable charges too, 27 of 424 states fell by over 0.1 eV. This record's values include no such further random structures.", "To scale any error here, 0.1 eV is 4.4% of this crystal's gap in HSE06. The tests and other runs of ours that the methods' notes cite mostly used earlier builds of the programs."], "on r²SCAN": ["Aligned by the mean electrostatic potential, HSE06's valence-band top lies 0.25 eV below r²SCAN's, and its conduction-band bottom 0.16 eV above r²SCAN's, whose gap is 1.85 eV with the supercell's settings. Unless it is said below, a deep level stays put while those edges move, so its depth changes by that edge's shift.", "With r²SCAN, VASP also relaxed the states that are stable or nearly so in a larger supercell, of 128 atoms whose images lie 15.4 Å apart, and corrected them likewise. That changed their energies by −0.01 eV at +1, +0.04 eV at 0, +0.06 eV at 0 with the electron trapped and +0.01 eV at −1. The results include those changes, while the structures and the relaxation that follows a capture are the first cell's. Any other charge takes the change of the nearest one that was repeated without a trapped carrier. Counting from the valence-band top, the first cell alone gave (+1/0) at 1.73 eV. Not all of that is settled.", "It isn't known whether the defect can turn negative.", "At a charge of +1, it has 4 P at 2.36 Å, where Ga had 4 P at 2.36 Å. At a charge of 0 the defect has the localised electron. 30% of its orbital is on one Ge, with 34% in all on three P nearby. The Ge's 4 bonds to P, of 2.36 Å, lengthen by 0.05 Å.", "At a charge of −1 it or the atoms near it can rearrange, but the best such structure that was found misses being stable by 0.04 eV where it comes nearest: it has 4 P at 2.43 to 2.60 Å, where Ga had 4 P at 2.36 Å, and lies 0.5 Å off the site.", "The following capture's numbers are only for information, and aren't settled, since the energy of one of its two charges isn't. At a charge of 0 the defect can capture a hole from the valence-band top, which frees 1.80 eV. The atoms then move, by 1.9 amu^½ Å in mass-weighted distance, and give 0.29 eV to phonons, so the emission peaks at 1.51 eV. Of that relaxation, 0.04 eV is the correction for the cell's size, mostly for the ions' polarisation beyond it. The motion and its forces are only those within the cell. By the forces that set off that motion, the phonons' mean energy is 37 meV, and so the Huang–Rhys factor is 7.7. That makes the band 0.24 eV wide at half its height in the cold, and 0.31 eV at 300 K. The two states' parabolas cross 2.0 eV up, which is the classical barrier to capture without light. Any error in HSE06's gap passes into these energies.", "At a charge of 0 the electron is loosely trapped. In our tests such ones came out up to 1.1 eV deeper than in HSE06, so that charge's energy and levels aren't settled.", "These numbers aren't settled, and are only for information. With the Fermi level at the valence-band top, the formation energy came out at 1.01 eV at a charge of 0. A localised carrier's energy is from an orbital of the distorted cell without it, and moves with its band edge from r²SCAN to HSE06. Counted from the valence-band top, the runs put the level (+1/0) at 1.79 eV.", "With the Fermi level less than 0.79 eV above the valence-band top its energy is below zero, so it would form until it had pushed the Fermi level back.", "The chemical potentials rest on energies at 0 K in r²SCAN, by our DFT code, of the elements, the host and any competing phases, each relaxed within its symmetry and searched for lower magnetic states in small cells. Those phases were picked from lists of known and predicted crystals by earlier calculations and learned potentials' estimates, so one may have been missed. Unmeasured cells that seem to be only the host with a little of the guest weren't counted.", "The formation energy depends only on the difference between the two chemical potentials, and other pairs may give the same."], "on HSE06": ["Our DFT code then relaxed the perfect cell and four of the defect's structures in HSE06, on the same lattice. The perfect cell's atoms hardly moved. The valence-band top is the perfect cell's highest level, moved by HSE06's step from its k-point to the true top, and the gap of 2.3 eV is HSE06's by our DFT code.", "At each structure's end our DFT code searched for a lower electronic state, with the net spin free. The atoms were held in that search, so it can miss a state that is lower only once they have moved. For the states that count it found none more than 0.03 eV lower.", "With r²SCAN, VASP also relaxed the states that are stable or nearly so in a larger supercell, of 128 atoms whose images lie 15.4 Å apart, and corrected them likewise. That changed their energies by −0.01 eV at +1, +0.06 eV at 0 and +0.01 eV at −1. HSE06 wasn't run in that cell, and its energies at those charges are given the same changes. Any other charge takes the change of the nearest one that was repeated without a trapped carrier. Where its own electron is spread and not trapped, that state takes the change of the one without it.", "Counting from the valence-band top, the study from r²SCAN's energies, in the same gap, has (+1/0) at 1.80 eV. That study's energy at a charge of 0 isn't plain r²SCAN's, whose self-interaction tends to spread a carrier. The trapped electron's energy is taken from its orbital, as calculated in the same structure without that carrier. Not all of that study's levels are settled.", "At a charge of +1, it has 4 P at 2.36 Å, where Ga had 4 P at 2.36 Å. At a charge of 0, with one unpaired electron and 55% of the atoms' spin on one Ge and three P, it has 4 P at 2.40 Å, where Ga had 4 P at 2.36 Å. At a charge of −1, it has 4 P at 2.42 to 2.56 Å, where Ga had 4 P at 2.36 Å, and lies 0.5 Å off the site.", "The defect's own relaxation in HSE06 gained 0.00 eV at +1, 0.00 eV at 0 and 0.01 eV at −1. With self-interaction taken out, the study in r²SCAN traps an electron 0.46 eV from the conduction-band bottom, at a charge of 0. Methods can differ by half an eV or more on such a carrier, even on one structure.", "Of that relaxation, 0.04 eV is the correction for the cell's size, mostly for the ions' polarisation beyond it. The motion and its forces are only those within the cell. By the forces that set off that motion, the phonons' mean energy is 38 meV, and so the Huang–Rhys factor is 6.3. That makes the band 0.22 eV wide at half its height in the cold, and 0.28 eV at 300 K. The two states' parabolas cross 3.3 eV up, which is the classical barrier to capture without light. Any error in HSE06's gap passes into these energies. Stiff modes rule the phonons' mean energy, so the Huang–Rhys factor is a lower bound. This hybrid's light, as it's calculated here, wasn't checked against measurement.", "No starting structure put a second electron into the first one's distortion, so a state with two may lie lower than any here, which would deepen its level or add one.", "The charge 0 is stable by only 0.12 eV, which is within this method's error, so it may not be stable at all. The level (0/−1) lies so near the conduction-band bottom that the charge −1 may not be stable."], "on DD-RSH-CAM": ["Our DFT code then relaxed the perfect cell and four of the defect's structures in DD-RSH-CAM, on the same lattice. The perfect cell's atoms hardly moved. The valence-band top is the perfect cell's highest level, moved by DD-RSH-CAM's step from its k-point to the true top, and the gap of 2.3 eV is DD-RSH-CAM's by our DFT code. DD-RSH-CAM's share of exact exchange falls from 100% at short range to 11% at long range, which is the inverse of the crystal's electronic permittivity, and is half way between at 0.4 Å.", "At each structure's end our DFT code searched for a lower electronic state, with the net spin free. The atoms were held in that search, so it can miss a state that is lower only once they have moved. For the states that count it found none more than 0.03 eV lower.", "With r²SCAN, VASP also relaxed the states that are stable or nearly so in a larger supercell, of 128 atoms whose images lie 15.4 Å apart, and corrected them likewise. That changed their energies by −0.01 eV at +1, +0.06 eV at 0 and +0.01 eV at −1. DD-RSH-CAM wasn't run in that cell, and its energies at those charges are given the same changes. Any other charge takes the change of the nearest one that was repeated without a trapped carrier. Where its own electron is spread and not trapped, that state takes the change of the one without it.", "As the Fermi level rises through the gap, the defect's charge goes from +1 to 0, then −1. (+1/0) lies 2.06 eV above the valence-band top and 0.25 eV below the conduction-band bottom. (0/−1) lies 2.26 eV above the valence-band top and 0.05 eV below the conduction-band bottom.", "Counting from the valence-band top, the study from r²SCAN's energies, in HSE06's gap of 2.3 eV, has (+1/0) at 1.80 eV. That puts (+1/0) 0.46 eV below HSE06's conduction-band bottom. That study's energy at a charge of 0 isn't plain r²SCAN's, whose self-interaction tends to spread a carrier. The trapped electron's energy is taken from its orbital, as calculated in the same structure without that carrier. Not all of that study's levels are settled.", "At a charge of +1, it has 4 P at 2.34 Å, where Ga had 4 P at 2.36 Å. At a charge of 0, with one unpaired electron and 47% of the atoms' spin on one Ge and two P, it has 4 P at 2.39 Å, where Ga had 4 P at 2.36 Å. At a charge of −1, it has 4 P at 2.41 to 2.56 Å, where Ga had 4 P at 2.36 Å, and lies 0.6 Å off the site.", "The defect's own relaxation in DD-RSH-CAM gained 0.00 eV at +1, 0.01 eV at 0 and 0.02 eV at −1. With self-interaction taken out, the study in r²SCAN traps an electron 0.46 eV from the conduction-band bottom, at a charge of 0. Methods can differ by half an eV or more on such a carrier, even on one structure.", "At a charge of 0 the defect can capture a hole from the valence-band top, which frees 2.06 eV. The atoms then move, by 2.0 amu^½ Å in mass-weighted distance, and give 0.27 eV to phonons, so the emission peaks at 1.78 eV. Of that relaxation, 0.04 eV is the correction for the cell's size, mostly for the ions' polarisation beyond it. The motion and its forces are only those within the cell. By the forces that set off that motion, the phonons' mean energy is 38 meV, and so the Huang–Rhys factor is 7.3. That makes the band 0.24 eV wide at half its height in the cold, and 0.30 eV at 300 K. The two states' parabolas cross 2.9 eV up, which is the classical barrier to capture without light. Any error in DD-RSH-CAM's gap passes into these energies. Stiff modes rule the phonons' mean energy, so the Huang–Rhys factor is a lower bound. This hybrid's light, as it's calculated here, wasn't checked against measurement.", "No starting structure put a second electron into the first one's distortion, so a state with two may lie lower than any here, which would deepen its level or add one.", "The charge 0 is stable by only 0.10 eV, which is within this method's error, so it may not be stable at all. The level (0/−1) lies so near the conduction-band bottom that the charge −1 may not be stable."]}, "run_times": ["HSE06 single point, with a search for lower states, in our DFT code (54 atoms): 87 s on 8 vCPUs (AMD EPYC).", "HSE06 relaxation, with a search for lower states, in our DFT code (54 atoms): 44 s on 8 vCPUs (AMD EPYC).", "HSE06 band edges of the host in our DFT code (2 atoms): 6 s on 16 vCPUs (AMD EPYC).", "HSE06 relaxation, with a search for lower states, in our DFT code, 3 runs (54 atoms): 13 to 17 s each on one H100.", "HSE06 relaxation, with a search for lower states, in our DFT code (54 atoms): 24 s on one H200.", "DD-RSH-CAM single point, with a search for lower states, in our DFT code (54 atoms): 125 s on 8 vCPUs (AMD EPYC).", "DD-RSH-CAM relaxation, with a search for lower states, in our DFT code (54 atoms): 57 s on 8 vCPUs (AMD EPYC).", "DD-RSH-CAM band edges of the host in our DFT code (2 atoms): 6 s on 16 vCPUs (AMD EPYC).", "DD-RSH-CAM relaxation, with a search for lower states, in our DFT code, 3 runs (54 atoms): 27 s each on one H100.", "DD-RSH-CAM relaxation, with a search for lower states, in our DFT code (54 atoms): 19 s on one H200.", "HSE06 single point, with a search for lower states, in our DFT code (54 atoms): 12 s on one H200.", "DD-RSH-CAM single point, with a search for lower states, in our DFT code (54 atoms): 13 s on one H100.", "HSE06 single point of a reference in our DFT code, 2 runs (2 to 4 atoms): 16 to 23 s each on 8 vCPUs (AMD EPYC).", "r²SCAN single point, with a search for lower states, in our DFT code, 3 runs (54 atoms): 23 to 28 s each on 8 vCPUs (AMD EPYC).", "r²SCAN single point of a reference in our DFT code, 2 runs (2 to 4 atoms): 4 to 6 s each on 8 vCPUs (AMD EPYC)."]}